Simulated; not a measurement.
{"formula": "AgZnInSe3", "space_group": "Cm", "property": "point defect", "of": {"defect": "interstitial H"}, "method": {"name": "r²SCAN+rVV10 supercell at one k-point, searched from several starting structures in PBEsol, corrected for its size, and set against HSE06's band edges", "program": "VASP 6.6.1, with our DFT code for the band edges and the permittivity, and pydefect 0.10.1 for the correction", "known_error": "Hydrogen's levels were 0.07 eV from measured ones on average in eight semiconductors; formation energies were 0.5 eV off for Schottky and Frenkel pairs, nearly all in halides, and a like calculation of neutral oxygen vacancies was 0.8 eV off."}, "notes": ["Charges from +1 to −1 were calculated, in a supercell of 48 atoms whose images lie 10.2 Å apart. There, at one mean-value k-point, away from Γ, VASP relaxed twelve defect structures with PBEsol, and then, with r²SCAN+rVV10, the best at each charge that the defect held. A relaxation stops, often at its first step in the second functional, once it is predicted to gain under 4 meV more in the first or 8 meV in the second, and that gain is counted. One that runs out of steps may have up to 50 meV left. The size correction (after Kumagai and Oba) uses a static permittivity of 9.7 to 10.5 by axis, from our DFT code's perturbation theory with r²SCAN. That functional gives this crystal a direct gap of only 0.42 eV, so the permittivity is a rough one, from a coarse k-mesh that avoids the points of high symmetry.", "H₂ is taken as no richer than at 1000 K and 1 bar, and all else is at 0 K.", "Only its likeliest places were calculated, so a lower one may have been missed. Only the nearest neighbours are listed, so longer bonds may be left out.", "The remaining notes are on the crystal's structure and ground state.", "r²SCAN+rVV10 puts Cu's and Ag's filled d levels too high, so such a compound's gap is typically 0.6 to 1.1 eV too narrow, and can close."], "values": {"host_band_gap_eV": 0.95, "stable_charges": [1, 0], "transition_levels": [{"charges": "+1/0", "above_valence_band_eV": 0.94, "below_conduction_band_eV": 0.01, "kind": "shallow donor"}], "formation_energy_with_fermi_level_at_valence_band_top_eV": {"+1": 0.81, "0": 1.75, "-1": 2.75}, "formation_energy_with_fermi_level_in_mid_gap_eV": 1.29, "growth_for_these_energies": {"favours_the_defect": "most", "chemical_potentials_from_elements_at_0_K_eV": {"H": -0.71}, "in_equilibrium_with": ["H₂ gas at 1000 K and 1 bar"]}}, "structure": {"cell": {"a": 13.861, "b": 4.132, "c": 5.985, "beta": 115.6}, "sites": [["Ag", "2a", 0, 0, 0], ["Zn", "2a", 0.3405, 0, 0.3465], ["In", "2a", 0.6696, 0, 0.6629], ["Se", "2a", 0.1792, 0, 0.9424], ["Se", "2a", 0.496, 0, 0.2661], ["Se", "2a", 0.8344, 0, 0.5642]], "relaxed_in": "r²SCAN+rVV10", "starting_structure": "a calculated one, made by putting other elements into a structure from the Materials Project or the Crystallography Open Database and relaxing it with the learned potential PET-OMat"}, "ground_state": {"method": "r²SCAN+rVV10", "program": "our DFT code", "energy_above_hull_meV_per_atom": 18, "magnetic_order": "none"}, "notes_on_the_results": {"notes": ["Aligned by the mean electrostatic potential, HSE06's valence-band top lies 0.36 eV below r²SCAN+rVV10's, and its conduction-band bottom 0.24 eV above r²SCAN+rVV10's, whose gap is 0.35 eV with the supercell's settings. Unless it is said below, a deep level stays put while those edges move, so its depth changes by that edge's shift.", "The level (+1/0) is shallow: no deeper state of its electron was found by a search that began in PBEsol, and a hydrogen-like model with a calculated band mass of 0.1 free-electron masses binds it by roughly 0.014 eV. No negative state was found to be stable in the gap (though the crossing (+1/−1) lies only 0.02 eV inside the conduction band).", "At a charge of +1, it has 1 Se at 1.52 Å.", "At a charge of −1 it or the atoms near it can rearrange, but the best such structure that was found misses being stable by 0.06 eV where it comes nearest: it has 2 In at 1.92 Å."]}, "run_times": {"this_property": ["Our DFT code, r²SCAN single point, 2 runs (6 atoms): 14 s (64 k-points) and 22 s (243 k-points) on 4 vCPUs (AMD EPYC).", "Our DFT code, r²SCAN single point with band energies (6 atoms, 144 k-points, bands at 283 k-points): 15 s on 16 vCPUs (AMD EPYC).", "Our DFT code, r²SCAN single point with band energies, 2 runs (6 atoms): 9 s (135 k-points, bands at 4 k-points) and 14 s (144 k-points, bands at 10 k-points) on 4 vCPUs (AMD EPYC).", "Our DFT code, HSE06 single point with band energies (6 atoms, 135 k-points, bands at 1 k-point): 85 s on 16 vCPUs (AMD EPYC).", "Our DFT code, HSE06 single point (6 atoms, 135 k-points): 72 s on 16 vCPUs (AMD EPYC).", "Our DFT code, r²SCAN DFPT permittivity and Born charges with their ground state (6 atoms, 48 k-points): 2.8 min on 4 vCPUs (AMD EPYC).", "Our DFT code, r²SCAN DFPT Γ-point phonons with their ground state (6 atoms, 48 k-points): 4.2 min on 16 vCPUs (AMD EPYC).", "pydefect, finite-size charge corrections, 13 runs: 2 to 3 s each on 4 vCPUs (AMD EPYC), summing to 31 s.", "Its runs, timed or not, include those on the perfect crystal, and any on an element, but not those behind its hull of competing phases."]}}